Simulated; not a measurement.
{"formula": "Y4Au9Al13", "space_group": "P-6m2", "property": "relaxed structure and formation energy", "method": {"name": "r²SCAN", "program": "our DFT code", "known_error": "On alloys and other crystals with few anions or none in our tests, it missed measured formation enthalpies by 0.05 eV per atom and volumes by 1.5% on average. Its competing phases and elements may have used any of our builds. Put on one zero, their energies agreed within 0.13 meV per atom in nine of ten, but about one magnetic run in fifty ended in another state."}, "notes": ["A learned potential took the relaxation's first steps, and DFT finished it. No distortion of lower symmetry was looked for, except any that an order of spins or orbitals brings, so the crystal may be unstable against one.", "The values with spin–orbit coupling rest on a further run, with no atom moved. All the others leave it out. In our tests on six compounds, our DFT code and VASP differed by 0.01 eV per atom on average in the coupling's effect on the formation energy.", "The hull is built from a list of measured and predicted phases of these elements, in the same method. Most of those were relaxed by a learned potential and then loosely by DFT, which in a few left the potential's cell as it was.", "In our tests the cohesive energies of 22 transition metals missed by 0.4 eV per atom on average, and a compound carries its elements' errors in proportion.", "The states at the Fermi level are averaged over about 0.1 eV.", "A label such as Y1 counts that element's sites, in the structure's order.", "The formation energy is relative to hcp Y (ferromagnetic in r²SCAN, unlike the real metal; the moments lower that metal by about 40 meV per Y atom), fcc Au and fcc Al.", "Our list of phases has no other structure of this formula, so none was compared."], "values": {"formation_energy_eV_per_atom": -0.708, "energy_above_hull_meV_per_atom": 0, "cohesive_energy_eV_per_atom": 4.32, "band_gap_eV": 0.0, "states_at_fermi_level_per_eV_per_atom": 0.35, "unenhanced_sommerfeld_coefficient_mJ_per_K2_per_mol_of_atoms": 0.82, "density_g_per_cm3": 8.49, "volume_Å3_per_atom": 18.64, "magnetic_order": "none", "formation_energy_with_spin_orbit_eV_per_atom": -0.746, "band_gap_with_spin_orbit_eV": 0.0, "states_at_fermi_level_with_spin_orbit_per_eV_per_atom": 0.35, "dimensions_of_bonding": 3, "is_polar": false, "nearest_neighbours_Å": {"Au–Al": 2.46, "Y–Au": 3.14}, "neighbours": {"Y1": "6 Au at 3.18 Å and 12 Al (6 at 3.41 and 6 at 3.54 Å)", "Y2": "6 Au (2 at 3.14 and 4 at 3.26 Å) and 10 Al (6 at 3.31, 2 at 3.52 and 2 at 3.60 Å)", "Au1": "5 Al (1 at 2.46, 2 at 2.54 and 2 at 2.58 Å) and 4 Y at 3.26 Å", "Au2": "6 Al (2 at 2.59 and 4 at 2.70 Å), 2 Au at 3.07 Å and 2 Y at 3.14 Å", "Au3": "7 Al (2 at 2.58, 1 at 2.60 and 4 at 2.63 Å) and 2 Y at 3.18 Å", "Al1": "3 Au at 2.46 Å and 6 Y at 3.31 Å", "Al2": "4 Au at 2.58 Å, 4 Al at 2.95 Å and 4 Y (2 at 3.41 and 2 at 3.52 Å) [distorted cuboctahedron]", "Al3": "5 Au (1 at 2.60 and 4 at 2.70 Å), 6 Al (2 at 2.96 and 4 at 3.06 Å) and 2 Y at 3.60 Å", "Al4": "4 Au (1 at 2.54, 1 at 2.59 and 2 at 2.63 Å), 5 Al (1 at 2.82, 2 at 2.95 and 2 at 3.06 Å) and 3 Y (2 at 3.31 and 1 at 3.54 Å)"}, "lowest_mixture_of_other_formulas": [{"formula": "YAu2Al2", "space_group": "P4/nmm", "share_of_atoms": 0.423, "formation_energy_eV_per_atom": -0.786, "structure_is_by_analogy": true}, {"formula": "Y3Au4Al7", "space_group": "C2/m", "share_of_atoms": 0.323, "formation_energy_eV_per_atom": -0.75, "structure_is_from": "Alexandria"}, {"formula": "AuAl2", "space_group": "Fm-3m", "share_of_atoms": 0.254, "formation_energy_eV_per_atom": -0.483, "structure_is_from": "the Materials Project"}], "energy_above_that_mixture_meV_per_atom": -11}, "structure": {"cell": {"a": 11.652, "c": 4.122}, "sites": [["Y", "1a", 0, 0, 0], ["Y", "3k", 0.4616, 0.5384, 0.5], ["Au", "3j", 0.2113, 0.7887, 0], ["Au", "3j", 0.5788, 0.4212, 0], ["Au", "3k", 0.88, 0.12, 0.5], ["Al", "1c", "1/3", "2/3", 0], ["Al", "3k", 0.1347, 0.8653, 0.5], ["Al", "3k", 0.7514, 0.2486, 0.5], ["Al", "6l", 0.322, 0.0398, 0]], "relaxed_in": "r²SCAN", "before_relaxation": {"source": "a guess, made by putting other elements into another crystal's structure, and relaxing or resizing it with learned potentials", "space_group": "P-6m2", "cell": {"a": 11.6, "c": 4.158}, "sites": [["Y", "1a", 0, 0, 0], ["Y", "3k", 0.4612, 0.5388, 0.5], ["Au", "3j", 0.2101, 0.7899, 0], ["Au", "3j", 0.5812, 0.4188, 0], ["Au", "3k", 0.8787, 0.1213, 0.5], ["Al", "1c", "1/3", "2/3", 0], ["Al", "3k", 0.1352, 0.8648, 0.5], ["Al", "3k", 0.7503, 0.2497, 0.5], ["Al", "6l", 0.3235, 0.0409, 0]]}}, "notes_on_the_results": {"notes": ["The relaxed crystal is itself among the listed phases, one built by analogy with a form of Sr₄Au₉In₁₃.", "No lower state came from starting with parallel or opposed spins."]}, "run_times": {"relaxation_and_ground_state": ["The learned potential PET-MAD, first guess at the structure, which DFT may not use (26 atoms): 10 s on 4 vCPUs (AMD EPYC).", "Our DFT code, r²SCAN single point, 3 runs (26 atoms): from 26 s (81 k-points, light settings) to 39 s (24 k-points, spin-polarised) on 4 vCPUs (AMD EPYC), summing to 93 s.", "Our DFT code, r²SCAN single point, 9 runs: from 16 s (26 atoms, 81 k-points, spin-polarised, light settings) to 3.8 min (52 atoms, 45 k-points, spin-polarised, light settings) on 16 vCPUs (AMD EPYC), summing to 7.4 min.", "Our DFT code, r²SCAN relaxation, 2 runs (26 atoms, 5 steps): 21 s (144 k-points) and 39 s (300 k-points) on 16 vCPUs (AMD EPYC).", "Our DFT code, r²SCAN single point with band energies (26 atoms, 160 k-points, bands at 63 k-points): 29 s on 16 vCPUs (Intel Xeon).", "Our DFT code, r²SCAN single point with density of states (26 atoms, 63 k-points, 504-point k-mesh for the density of states): 18 s on 16 vCPUs (AMD EPYC).", "Our DFT code, r²SCAN+SOC single point with density of states (26 atoms, 63 k-points, 504-point k-mesh for the density of states): 70 s on 16 vCPUs (AMD EPYC).", "Together these used 2.9 vCPU-hours."]}}